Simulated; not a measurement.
{"formula": "CsCaF3", "space_group": "Pm-3m", "property": "point defect", "of": {"defect": "Er on Ca's site"}, "method": {"name": "DD-RSH-CAM supercell at one k-point, with the atoms held where r²SCAN left them after a search in PBEsol, and corrected for its size, with the 4f electrons of Er held in the core, as many as Er³⁺ has", "program": "VASP 6.6.1, with our DFT code for the band gap and the permittivities, and pydefect 0.10.1 for the correction", "known_error": "This sort of defect wasn't checked systematically, but donors' levels deeper than 0.1 eV were 0.4 eV from measured ones on average, and anion vacancies' 0.2 eV; any level at which the 4f shell of Er gains or loses an electron is missing, and so is any charge that needs one."}, "notes": ["Charges from +1 to −1 were calculated, in a supercell of 50 atoms whose images lie 10.1 Å apart. There, at one mean-value k-point, away from Γ, VASP relaxed eleven defect structures with PBEsol, and then, with r²SCAN, the best at each charge that the defect held. A relaxation stops, often at its first step in the second functional, once it is predicted to gain under 4 meV more in the first or 8 meV in the second, and that gain is counted. One that runs out of steps may have up to 50 meV left. The size correction (after Kumagai and Oba) uses a static permittivity of 8.1.", "VASP then ran DD-RSH-CAM on four of the defect's structures and on the perfect cell, with the atoms held. Those are the states that were stable in r²SCAN or might become so, and the hybrid hasn't tested any other charge. The valence-band top is the perfect cell's highest level, moved by r²SCAN's step from its k-point to the true top, and the gap of 12.9 eV is DD-RSH-CAM's by our DFT code. DD-RSH-CAM's share of exact exchange falls from 100% at short range to 44% at long range, which is the inverse of the crystal's electronic permittivity, and is half way between at 0.3 Å.", "The 4f electrons of Er are held in the core, so any band edge, level or trapping that they would bring is left out.", "Only the nearest neighbours are listed, so longer bonds may be left out.", "The remaining notes are on the crystal's structure and ground state.", "The gap of a halide in r²SCAN is typically 25 to 35% too narrow, by our tests."], "caution": "Some of these results are doubtful; see the notes after them.", "values": {"host_band_gap_eV": 12.9, "stable_charges": [1, 0, -1], "further_charges_may_be_stable": true, "transition_levels": [{"charges": "+1/0", "above_valence_band_eV": 11.51, "below_conduction_band_eV": 1.39}, {"charges": "0/-1", "above_valence_band_eV": 11.99, "below_conduction_band_eV": 0.91}]}, "structure": {"cell": {"a": 4.517}, "sites": [["Cs", "1a", 0, 0, 0], ["Ca", "1b", 0.5, 0.5, 0.5], ["F", "3c", 0, 0.5, 0.5]], "relaxed_in": "r²SCAN", "starting_structure": "a calculated one from the Materials Project"}, "ground_state": {"method": "r²SCAN", "program": "our DFT code", "energy_above_hull_meV_per_atom": 0, "magnetic_order": "none"}, "notes_on_the_results": {"notes": ["As the Fermi level rises through the gap, the defect's charge goes from +1 to 0, then −1. (+1/0) lies 11.51 eV above the valence-band top and 1.39 eV below the conduction-band bottom. (0/−1) lies 11.99 eV above the valence-band top and 0.91 eV below the conduction-band bottom.", "Counting from the valence-band top, the study from r²SCAN's energies, in HSE06's gap of 9.2 eV, has (+1/0) at 7.88 eV. That puts (+1/0) 1.36 eV below HSE06's conduction-band bottom. That study's energy at a charge of 0 isn't plain r²SCAN's, whose self-interaction tends to spread a carrier. The trapped electron's energy is taken from its orbital, as calculated in the same structure without that carrier. Not all of that study's levels are settled.", "At a charge of +1, it has 6 F at 2.16 Å, where Ca had 6 F at 2.26 Å. At a charge of 0, with one unpaired electron and 69% of the atoms' spin on one Er, it has 6 F at 2.18 to 2.28 Å, where Ca had 6 F at 2.26 Å, and one F atom has moved 0.8 Å off its site. At a charge of −1, it has 6 F at 2.20 to 2.38 Å, where Ca had 6 F at 2.26 Å, and one F atom has moved 1.0 Å off its site.", "With self-interaction taken out, the study in r²SCAN traps an electron 1.36 eV from the conduction-band bottom, at a charge of 0. Methods can differ by half an eV or more on such a carrier, even on one structure.", "No starting structure put a second electron into the first one's distortion, so a state with two may lie lower than any here, which would deepen its level or add one.", "In the study in r²SCAN, the last electron at a charge of −1 is bound hardly more deeply, if at all, than one that traps itself in the perfect crystal, which gains perhaps 0.23 eV with its self-interaction avoided. So it may belong or pass to the host, and that charge may not be stable. In our tests on seven alkali halides, DD-RSH-CAM's gap was within 0.45 eV of the measured one in five, and 0.8 and 1.3 eV too wide in the two fluorides. So this gap may be too wide, and levels may lie nearer one edge or both than is given."]}, "run_times": {"this_property": ["Our DFT code, r²SCAN DFPT permittivity and Born charges with their ground state (5 atoms, 5×5×5 k-mesh, further k-points of its own for the field's response): 6 s on 4 vCPUs (AMD EPYC).", "Our DFT code, RPA@r²SCAN dielectric matrix at one q-point with its ground state (5 atoms, 4 k-points, 827 empty bands, 150 eV screening cutoff): 9 s on 4 vCPUs (Intel Xeon).", "Our DFT code, DD-RSH-CAM single point (5 atoms, 54 k-points): 17 s on 16 vCPUs (Intel Xeon).", "Our DFT code, DD-RSH-CAM's screened stand-in single point with band energies (5 atoms, 54 k-points, bands at 1 k-point): 7 s on 16 vCPUs (Intel Xeon).", "Our DFT code, r²SCAN single point (5 atoms, 5×5×5 k-mesh): 4 s on 4 vCPUs (Intel Xeon).", "Our DFT code, HSE06 single point with band energies (5 atoms, 54 k-points, bands at 1 k-point): 6 s on 16 vCPUs (AMD EPYC).", "Our DFT code, r²SCAN single point with band energies (5 atoms, 256 k-points, bands at 4 k-points): 5 s on 4 vCPUs (Intel Xeon).", "Our DFT code, r²SCAN DFPT Γ-point phonons, permittivity and Born charges with their ground state (5 atoms, 5×5×5 k-mesh, further k-points of its own for the field's response): 15 s on 4 vCPUs (AMD EPYC).", "pydefect, finite-size charge corrections, 19 runs: 1 to 3 s each on 4 vCPUs, summing to 38 s.", "Its runs, timed or not, include those on the perfect crystal, and the semilocal search for the defect's structures."]}}